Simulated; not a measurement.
{"formula": "Cu5RuBr12", "space_group": "C2/m", "property": "electric field gradients and quadrupole couplings", "method": {"name": "r²SCAN+U+rVV10 (U = 3 eV on Cu)", "program": "dft", "known_error": "In our tests on 74 crystals, none a known magnet or with a U, 83 quadrupole couplings lay typically 10% from the measured ones, but small ones can be far off, and in four salts with nearly degenerate d orbitals Fe's Mössbauer splittings were mostly 1.6 to 3 times too large."}, "notes": ["The gradients are for atoms at rest. Vzz is the tensor's principal value of largest size. A coupling is the size of eQVzz/h, for the isotope's tabulated quadrupole moment Q (Stone, IAEA, INDC(NDS)-0833, 2021). A site's number counts its element's sites in the structure's order.", "The remaining notes are on the crystal's structure and ground state.", "r²SCAN+U+rVV10 can choose the wrong magnetic order, or give one to a crystal that really has none.", "Where Cu is beyond divalent, the gap and the moments can be false: r²SCAN with a U gave both to LaCuO₃, whose films are paramagnetic metals (Wang et al., arXiv:2504.07369, 2025)."], "caution": "Some of these results are doubtful; see the notes after them.", "structure": {"cell": {"a": 6.76, "b": 10.719, "c": 12.37, "beta": 103.35}, "sites": [["Cu", "2a", 0, 0, 0], ["Cu", "4g", 0, 0.3333, 0], ["Cu", "4h", 0, 0.1709, 0.5], ["Ru", "2d", 0, 0.5, 0.5], ["Br", "4i", 0.1375, 0, 0.3937], ["Br", "4i", 0.3293, 0, 0.8781], ["Br", "8j", 0.0911, 0.3349, 0.3776], ["Br", "8j", 0.17, 0.1667, 0.1217]], "relaxed_in": "r²SCAN+U+rVV10 (U = 3 eV on Cu)", "starting_structure": "a calculated one from the Alexandria database"}, "values": {"sites": {"Cu1": {"Vzz_1e21_V_per_m2": -11.2, "asymmetry": 0.06, "Vzz_axis": "at 90° to its shortest bond (to Br)", "isotope": "63Cu", "quadrupole_coupling_size_MHz": 59.6, "highest_NQR_line_MHz": 29.8}, "Cu2": {"Vzz_1e21_V_per_m2": -11.3, "asymmetry": 0.06, "Vzz_axis": "at 90° to its shortest bond (to Br)", "isotope": "63Cu", "quadrupole_coupling_size_MHz": 59.9, "highest_NQR_line_MHz": 30.0}, "Cu3": {"Vzz_1e21_V_per_m2": -4.19, "asymmetry": 0.97, "Vzz_axis": "at 88° to its shortest bond (to Br)", "isotope": "63Cu", "quadrupole_coupling_size_MHz": 22.3, "highest_NQR_line_MHz": 12.7}, "Ru": {"Vzz_1e21_V_per_m2": 9.54, "asymmetry": 0.74, "isotope": "101Ru", "quadrupole_coupling_size_MHz": 106, "highest_NQR_line_MHz": 29.3}, "Br1": {"Vzz_1e21_V_per_m2": 18.6, "asymmetry": 0.41, "isotope": "79Br", "quadrupole_coupling_size_MHz": 139, "highest_NQR_line_MHz": 71.5}, "Br2": {"Vzz_1e21_V_per_m2": -23.2, "asymmetry": 0.22, "isotope": "79Br", "quadrupole_coupling_size_MHz": 173, "highest_NQR_line_MHz": 87.1}, "Br3": {"Vzz_1e21_V_per_m2": -21.2, "asymmetry": 0.79, "isotope": "79Br", "quadrupole_coupling_size_MHz": 159, "highest_NQR_line_MHz": 87.2}, "Br4": {"Vzz_1e21_V_per_m2": -23.1, "asymmetry": 0.2, "isotope": "79Br", "quadrupole_coupling_size_MHz": 172, "highest_NQR_line_MHz": 86.8}}}, "ground_state": {"method": "r²SCAN+U+rVV10", "program": "dft", "energy_above_hull_meV_per_atom": 12, "magnetic_order": "antiferromagnetic", "kind_of_order_is_decided_in_this_method": false}, "notes_on_the_results": {"notes": ["By Löwdin's projections, Cu1's d orbitals hold 9.55 electrons, and dxy + dx²−y² − (dxz + dyz)/2 − dz² is −0.42, with z along the axis of Vzz; Cu2's d orbitals hold 9.54 electrons, and dxy + dx²−y² − (dxz + dyz)/2 − dz² is −0.42, with z along the axis of Vzz; Cu3's d orbitals hold 9.73 electrons, and dxy + dx²−y² − (dxz + dyz)/2 − dz² is −0.20, with z along the axis of Vzz. These counts move charge from anions to cations, so they compare only between sites with like neighbours, and to about 0.03 electron. A positive imbalance makes Vzz more positive, but uneven p orbitals, which aren't counted, often outweigh it.", "The gradients are those of the magnetic state, whose order, uneven filling of the orbitals or slight distortion can give a site a gradient or an asymmetry that the structure's symmetry forbids. Where it makes a site's atoms differ, the largest is given. Vzz runs from +17.4 to +18.6 at Br1 and from −21.2 to +21.1 at Br3. An NQR line leaves out the hyperfine field of that order, which would split it.", "Where the asymmetry is near 1, Vzz's sign and axis say little.", "The remaining notes are on the crystal's structure and ground state.", "The magnetic order is undecided, since the lowest states are too close to rank with confidence.", "In its magnetic order, a distortion shifts atoms by up to 0.05 Å, which is averaged out in the structure that is given.", "The electrons with a U may settle in several states, and this is the lowest that a search found in this cell.", "The crystal has moments on Ru, which has no U, and in our tests on such compounds so narrow a gap in r²SCAN+U+rVV10 was typically a seventh of HSE06's.", "The ground state leaves out spin–orbit coupling, which is strong on Ru, and can change or remove the moments, and with them the order and any gap."]}, "run_times": {"this_property": ["r²SCAN+U+rVV10 single point with electric field gradients (36 atoms, 128 k-points, spin-polarised): 9.9 min on 16 vCPUs (Intel Xeon).", "r²SCAN+U+rVV10 single point (36 atoms, 128 k-points, spin-polarised): 11 min on 16 vCPUs (Intel Xeon).", "Together these used 5.5 vCPU-hours."]}}